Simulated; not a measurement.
{"material": "amorphous SiO₂/largely crystalline HfO₂ with an oxide layer of 75% V and 25% Sr", "family": "dipole layers between amorphous silica and largely crystalline hafnia", "design": {"dopant": "V", "codopant": "Sr", "share": 25}, "added_cations_1e14_per_cm2": {"Sr": 1.81, "V": 5.44}, "method": "Learned potentials made this structure. NEP89 quenched the two films, and PET-MAD relaxed them, and then, with every mass set to 25 u, melted the middle of the stack at 5000 K, held it at 3200 K for 4.5 ps, cooled it to 1400 K in 9 ps and then to 100 K, and relaxed it. r²SCAN at 500 eV (PAW, Γ point, dipole correction) then relaxed it for up to 12 steps, towards 0.12 eV/Å. Atoms tagged 0 stayed where the potentials put them, and those tagged 2 moved as one body. The undoped stacks' and crystalline oxides' values were calculated beforehand in the DFT code, with the same PAW files. A threshold shift is the vacuum step of a blank, which is the same stack with a layer of HfO₂, less this stack's.", "check_against_measurements": "This method missed its check: for six elements, differences between mean shifts were 0.32 V off, where 0.25 was allowed and predicting no change gives 0.44. That supports a large change's direction, and not its size. The other quantities are unchecked. Measured with Sr alone, in other stacks: the most negative of five caps of unknown dose (Kirsch et al., Applied Physics Letters, 2008), whose shifts were 0.25 to 0.6 V in size (Sivasubramani et al., VLSI Symposium 2007). No measured shift was compared for V.", "limits": "There is no silicon channel, gate metal or fixed charge, and the layer was put at the interface by hand. The potentials have no explicit long-range electrostatics. PET-MAD's energies favour large dipoles more than r²SCAN's do, so it probably exaggerates differences between layers. The slab's free faces can set its gap. The melt's height is fixed by an assumed volume for each oxide, which the added thickness mostly repeats.", "note": "This is one small glass. Its step scatters from glass to glass by 0.6 to 1.2 V, depending on the layer, so only the mean of many is a prediction. A state's shares are as the DFT code divides it among the atoms, and another division would give other shares.", "zero_of_the_shifts": "The blank only adds HfO₂ to HfO₂, which should shift nothing, yet its vacuum step lies 0.26 ± 0.05 V from that of the stack with no layer, for an unknown cause. So the zero of these shifts is unsure by about that much, and those from the blank were mostly more negative than the measured ones.", "threshold_shift_of_all_cells_V": {"mean": -0.378, "standard_error": 0.071, "cells": 126, "mean_from_the_stack_with_no_layer": -0.111}, "r2SCAN": {"vacuum_step_hafnia_less_silica_eV": -1.184, "slab_gap_eV": 1.762, "highest_filled_state_shares": {"O": 0.93, "Si": 0.05, "Hf": 0.0, "Sr": 0.01, "V": 0.0}, "lowest_empty_state_shares": {"O": 0.25, "Si": 0.0, "Hf": 0.03, "Sr": 0.0, "V": 0.72}, "threshold_shift_V": -0.36, "largest_force_left_eV_per_angstrom": 0.093, "dopants": {"Sr": {"effective_coordination_number": 6.49, "oxygen_bond_angstrom": 2.616, "share_of_its_oxygens_on_Si": 0.2, "share_of_its_oxygens_on_Hf": 0.6}, "V": {"effective_coordination_number": 3.91, "oxygen_bond_angstrom": 1.737, "share_of_its_oxygens_on_Si": 0.13, "share_of_its_oxygens_on_Hf": 0.65}}, "Si_O_Si_bridges": 45, "oxygens_on_one_Si": 6, "O_O_bonds": 0}, "structure_from_the_learned_potentials": {"cell_angstrom": [10.5, 10.5, 30.0], "elements": "O Si Si Si O O O Si O O O O O O O Si O O Si Si O O Si O O Si O O Si O Si O Si O Si O O O Si O O O O O Si Si O O O Si O O O O Si O O Si O O O O O Si O Si O Si Si Si O O O O O Hf O Hf O O Hf Hf Hf Hf Hf O O O Hf O O O O Hf O Hf O O O O O O O O O O O O O Hf O Hf Hf O Hf Hf O O O O Hf Hf O O O Hf O O Hf O Hf Hf Hf O O O Hf O O O O Hf O O O Sr V O O O O O V Sr O O O V V V O O O O O O O V O", "tags": "1110101001101010110001001000111010000111111011110110101010000101001110101111211111112121212222212212122212221221222111112111222111222211221221211111111111111111111111111", "positions_angstrom": [[0.687, 7.827, 13.586], [7.327, 9.705, 10.377], [1.017, 8.458, 12.119], [6.634, 8.382, 7.548], [6.075, 1.914, 13.088], [3.826, 2.789, 8.863], [8.756, 10.431, 10.104], [9.465, 2.589, 8.316], [0.504, 2.255, 7.852], [7.774, 6.426, 13.149], [0.75, 5.29, 9.886], [0.215, 10.23, 7.81], [7.486, 8.561, 11.512], [9.564, 5.928, 6.128], [6.262, 0.275, 10.958], [0.152, 10.073, 6.174], [10.488, 4.046, 11.964], [6.675, 3.618, 11.13], [8.408, 1.641, 5.879], [4.251, 2.934, 7.323], [5.741, 6.997, 7.55], [8.838, 0.422, 17.462], [5.97, 5.375, 7.471], [7.142, 5.053, 6.407], [6.375, 6.293, 11.009], [5.689, 0.572, 6.141], [8.088, 7.968, 7.005], [10.138, 7.206, 8.439], [9.522, 2.848, 11.598], [2.209, 5.36, 12.34], [5.952, 4.866, 10.426], [8.391, 1.663, 7.514], [3.639, 3.135, 10.382], [6.766, 9.087, 8.99], [2.854, 0.858, 6.187], [1.548, 0.157, 5.515], [4.211, 0.313, 5.471], [0.934, 0.593, 10.006], [10.447, 6.681, 9.932], [8.419, 3.089, 12.782], [4.378, 4.568, 10.677], [8.723, 8.406, 14.623], [2.099, 3.274, 10.727], [4.683, 4.481, 7.024], [7.724, 6.977, 11.616], [2.87, 10.453, 13.258], [6.148, 4.417, 13.602], [9.274, 2.643, 9.962], [3.076, 2.492, 6.262], [6.857, 3.26, 12.691], [9.041, 6.569, 10.77], [6.43, 4.784, 8.907], [0.997, 7.608, 10.755], [9.149, 4.119, 7.919], [6.67, 5.879, 14.197], [2.651, 0.53, 7.797], [2.346, 9.361, 12.168], [9.586, 7.378, 6.906], [9.504, 0.503, 5.48], [8.792, 3.213, 5.48], [6.974, 1.133, 5.29], [4.272, 1.971, 11.288], [6.045, 9.573, 6.635], [5.288, 0.954, 12.033], [5.433, 1.809, 7.178], [8.686, 4.574, 6.426], [10.044, 1.393, 12.027], [10.132, 0.213, 10.941], [1.332, 4.624, 11.273], [1.196, 0.878, 8.431], [9.525, 5.126, 18.878], [10.424, 8.464, 6.008], [8.341, 2.668, 20.984], [3.222, 2.603, 18.952], [6.903, 7.514, 19.258], [3.239, 3.79, 17.162], [10.165, 1.24, 22.894], [3.086, 4.076, 20.516], [4.989, 7.856, 21.002], [8.561, 10.341, 20.522], [4.906, 1.184, 19.564], [10.178, 3.925, 20.486], [10.252, 9.01, 20.609], [6.714, 9.148, 20.573], [6.665, 5.019, 24.283], [1.348, 5.054, 20.426], [4.916, 8.971, 24.647], [4.885, 2.613, 21.053], [4.916, 7.603, 23.177], [3.374, 5.242, 15.73], [3.16, 3.768, 22.697], [6.664, 6.486, 22.888], [10.168, 3.768, 22.7], [10.164, 5.017, 24.286], [3.162, 1.239, 22.892], [8.226, 1.347, 19.252], [4.912, 3.721, 24.648], [1.417, 8.967, 24.649], [0.055, 8.495, 16.572], [10.164, 6.487, 22.893], [4.933, 10.329, 20.99], [1.416, 3.72, 24.66], [1.414, 0.91, 24.71], [8.414, 0.914, 24.708], [1.491, 2.6, 20.963], [8.411, 6.165, 24.706], [6.672, 3.766, 22.7], [4.916, 0.912, 24.702], [4.947, 5.146, 20.719], [4.915, 2.353, 23.176], [6.672, 9.016, 22.694], [1.487, 1.216, 19.359], [1.414, 7.602, 23.174], [1.413, 6.164, 24.707], [8.415, 7.604, 23.175], [1.398, 1.406, 15.042], [3.476, 5.173, 18.715], [0.314, 9.878, 18.775], [6.542, 2.523, 19.136], [1.407, 7.885, 21.033], [10.164, 10.264, 24.28], [3.131, 9.137, 20.579], [10.064, 5.5, 16.069], [3.166, 7.896, 16.005], [3.166, 6.488, 22.892], [6.667, 10.267, 24.279], [10.167, 9.016, 22.693], [6.51, 0.02, 19.028], [6.609, 3.946, 20.606], [8.436, 7.855, 21.119], [1.414, 2.355, 23.183], [8.416, 2.357, 23.181], [3.164, 10.264, 24.279], [8.42, 3.722, 24.658], [8.313, 5.289, 20.938], [1.109, 0.994, 17.143], [3.163, 5.016, 24.284], [6.668, 1.238, 22.889], [3.231, 0.108, 19.093], [4.916, 6.164, 24.71], [8.418, 8.97, 24.65], [4.892, 6.634, 19.255], [3.164, 9.016, 22.692], [3.325, 7.836, 19.075], [6.868, 5.146, 18.753], [1.294, 6.598, 18.253], [10.247, 8.719, 14.832], [10.253, 9.445, 11.912], [2.268, 1.5, 13.188], [0.011, 2.974, 15.373], [10.261, 10.497, 15.163], [1.239, 4.064, 17.497], [10.338, 10.26, 17.124], [3.492, 3.883, 13.592], [5.23, 6.675, 17.205], [8.296, 3.484, 17.079], [5.456, 3.673, 16.868], [10.153, 4.025, 16.66], [4.262, 6.765, 15.806], [6.901, 4.479, 17.087], [5.362, 6.816, 14.344], [10.129, 2.269, 19.185], [2.907, 2.538, 15.677], [4.47, 10.441, 12.96], [1.378, 10.414, 20.874], [9.7, 7.561, 19.152], [2.353, 10.118, 14.743], [8.426, 6.47, 19.601], [7.235, 5.513, 15.692]]}, "structure_after_r2SCAN": {"cell_angstrom": [10.5, 10.5, 30.0], "elements": "O Si Si Si O O O Si O O O O O O O Si O O Si Si O O Si O O Si O O Si O Si O Si O Si O O O Si O O O O O Si Si O O O Si O O O O Si O O Si O O O O O Si O Si O Si Si Si O O O O O Hf O Hf O O Hf Hf Hf Hf Hf O O O Hf O O O O Hf O Hf O O O O O O O O O O O O O Hf O Hf Hf O Hf Hf O O O O Hf Hf O O O Hf O O Hf O Hf Hf Hf O O O Hf O O O O Hf O O O Sr V O O O O O V Sr O O O V V V O O O O O O O V O", "tags": "1110101001101010110001001000111010000111111011110110101010000101001110101111211111112121212222212212122212221221222111112111222111222211221221211111111111111111111111111", "positions_angstrom": [[0.744, 7.553, 13.568], [7.516, 9.642, 10.334], [1.213, 8.231, 12.155], [6.634, 8.382, 7.548], [6.046, 1.922, 13.035], [3.826, 2.789, 8.863], [9.04, 10.167, 10.116], [9.465, 2.589, 8.316], [0.504, 2.255, 7.852], [7.974, 6.376, 13.126], [0.826, 5.221, 9.856], [0.215, 10.23, 7.81], [7.587, 8.497, 11.48], [9.564, 5.928, 6.128], [6.654, 0.387, 10.911], [0.152, 10.073, 6.174], [10.519, 3.991, 11.924], [6.833, 3.615, 11.135], [8.408, 1.641, 5.879], [4.251, 2.934, 7.323], [5.741, 6.997, 7.55], [9.521, 0.041, 17.524], [5.97, 5.375, 7.471], [7.142, 5.053, 6.407], [6.417, 6.245, 11.062], [5.689, 0.572, 6.141], [8.088, 7.968, 7.005], [10.138, 7.206, 8.439], [9.571, 2.765, 11.584], [2.211, 5.397, 12.322], [6.027, 4.819, 10.451], [8.391, 1.663, 7.514], [3.726, 3.026, 10.409], [6.766, 9.087, 8.99], [2.854, 0.858, 6.187], [1.548, 0.157, 5.515], [4.211, 0.313, 5.471], [1.083, 0.563, 10.009], [10.48, 6.599, 9.89], [8.492, 2.953, 12.807], [4.484, 4.433, 10.789], [8.873, 8.377, 14.741], [2.217, 3.207, 10.881], [4.683, 4.481, 7.024], [7.804, 6.91, 11.6], [3.299, 10.035, 13.214], [6.318, 4.388, 13.637], [9.281, 2.585, 9.954], [3.076, 2.492, 6.262], [6.944, 3.211, 12.698], [9.069, 6.446, 10.706], [6.43, 4.784, 8.907], [0.991, 7.554, 10.714], [9.149, 4.119, 7.919], [6.989, 5.778, 14.258], [2.651, 0.53, 7.797], [2.695, 8.839, 12.291], [9.586, 7.378, 6.906], [9.504, 0.503, 5.48], [8.792, 3.213, 5.48], [6.974, 1.133, 5.29], [4.394, 1.758, 11.117], [6.045, 9.573, 6.635], [5.491, 0.879, 11.905], [5.433, 1.809, 7.178], [8.686, 4.574, 6.426], [10.124, 1.329, 11.997], [10.352, 0.107, 10.994], [1.379, 4.577, 11.273], [1.196, 0.878, 8.431], [10.252, 4.559, 18.907], [10.424, 8.464, 6.008], [9.068, 2.168, 21.053], [3.949, 2.106, 18.943], [7.622, 7.053, 19.319], [3.95, 3.334, 17.196], [10.894, 0.728, 22.953], [3.821, 3.555, 20.563], [5.731, 7.353, 21.081], [9.286, 9.824, 20.62], [5.636, 0.682, 19.607], [10.918, 3.421, 20.529], [10.975, 8.491, 20.664], [7.438, 8.657, 20.648], [7.394, 4.507, 24.341], [2.091, 4.542, 20.498], [5.645, 8.459, 24.706], [5.607, 2.101, 21.096], [5.645, 7.091, 23.235], [3.937, 4.946, 15.889], [3.89, 3.256, 22.756], [7.394, 5.974, 22.947], [10.897, 3.256, 22.758], [10.893, 4.505, 24.344], [3.892, 0.727, 22.95], [8.948, 0.845, 19.37], [5.641, 3.21, 24.706], [2.146, 8.455, 24.707], [0.364, 8.121, 16.571], [10.893, 5.975, 22.951], [5.657, 9.834, 21.042], [2.146, 3.209, 24.718], [2.143, 0.398, 24.768], [9.144, 0.402, 24.767], [2.242, 2.082, 20.995], [9.14, 5.653, 24.765], [7.401, 3.254, 22.758], [5.645, 0.4, 24.76], [5.689, 4.633, 20.788], [5.644, 1.841, 23.234], [7.401, 8.504, 22.752], [2.208, 0.713, 19.383], [2.143, 7.09, 23.233], [2.143, 5.652, 24.765], [9.144, 7.092, 23.233], [2.064, 1.005, 15.111], [4.212, 4.677, 18.785], [0.991, 9.367, 18.808], [7.288, 2.044, 19.182], [2.114, 7.378, 21.093], [10.894, 9.752, 24.338], [3.843, 8.66, 20.652], [10.876, 5.174, 16.169], [3.55, 7.523, 16.434], [3.896, 5.976, 22.951], [7.396, 9.756, 24.337], [10.896, 8.505, 22.751], [7.252, -0.475, 19.116], [7.337, 3.447, 20.657], [9.165, 7.318, 21.166], [2.143, 1.843, 23.242], [9.146, 1.845, 23.24], [3.893, 9.752, 24.337], [9.149, 3.21, 24.717], [9.03, 4.791, 20.97], [1.829, 0.505, 17.188], [3.893, 4.504, 24.342], [7.397, 0.726, 22.948], [3.952, -0.388, 19.159], [5.646, 5.652, 24.768], [9.147, 8.459, 24.708], [5.609, 6.144, 19.36], [3.893, 8.504, 22.75], [4.035, 7.329, 19.206], [7.586, 4.725, 18.757], [2.035, 6.12, 18.313], [10.44, 8.476, 14.864], [10.666, 9.466, 12.072], [2.522, 1.001, 13.14], [0.716, 2.642, 15.454], [10.855, 10.177, 15.195], [1.951, 3.612, 17.583], [10.984, 9.819, 17.188], [3.558, 3.964, 13.617], [5.838, 6.329, 17.307], [8.927, 3.222, 16.931], [6.14, 3.309, 16.875], [10.862, 3.689, 16.752], [4.726, 6.513, 16.04], [7.552, 4.186, 17.028], [5.721, 6.75, 14.544], [10.845, 1.766, 19.252], [3.534, 2.269, 15.584], [4.824, 10.15, 12.666], [2.074, 9.907, 20.901], [10.402, 7.028, 19.187], [3.141, 9.795, 14.802], [9.118, 5.976, 19.645], [7.739, 5.303, 15.635]]}, "run_times": ["melt and quench of 2 cells with the learned potential PET-MAD, 64 runs (169 atoms): 2,301 to 7,429 s each on 4 vCPUs (AMD EPYC, Intel Xeon).", "r²SCAN relaxation, 128 runs (169 atoms): 111 to 795 s each on 16 vCPUs (AMD EPYC, Intel Xeon).", "HSE06 single point, 4 runs (169 atoms): 723 to 1,147 s each on 16 vCPUs (AMD EPYC, Intel Xeon)."]}